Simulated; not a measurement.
{"series": "vtms* → Si(CH3)3* + CH2CH* (vtms is vinyltrimethylsilane, SiC5H12), on the clean faces of conductors", "what_changes": "the face", "about": "These values are gathered from the members' own records, and the series may have further members that aren't given here. A pair of members is compared in the methods that have both. The methods disagree on it if two put it in opposite orders, each by more than any stated margin, and it's otherwise too close to tell if one is within that margin. Signs are counted likewise. A percentage is null where the mean size is within the margin. Agreement between methods doesn't show that they're right.", "quantities": [{"quantity": "the reaction's energy, in eV", "methods_and_checks": ["Plane-wave PAW DFT. rev-vdW-DF2 made the structures and vibrations, from starts that learned potentials proposed, and r²SCAN+rVV10, optB88-vdW and RPBE are single points on those structures. optB88-vdW is close kin to rev-vdW-DF2, so their agreement shows little, and RPBE has no dispersion, so it binds large fragments too weakly. A star marks what is adsorbed. Each fragment is alone in its cell on a clean face, where a film that grows is crowded and rough. Energies are electronic, with no zero-point energy unless they say so. Against 9 binding energies of H, O and small molecules on Ru, Rh and Ir, derived from measurements, the mean absolute error was 0.33 eV (29% of the mean size) in rev-vdW-DF2, 0.49 (43%) in r²SCAN+rVV10, 0.33 (29%) in optB88-vdW and 0.29 (25%) in RPBE. In rev-vdW-DF2, all of them were too strong. RPBE's error is mostly that of NH₃ and two alkanes, which it binds too weakly or not at all. In rev-vdW-DF2, 7 differences between them of over 0.2 eV (0.61 on average) were 25% off, and 100% had the right sign. So rev-vdW-DF2 missed our pass mark (0.2 eV and 25%, with differences under 50% off and 85% right in sign). Trends between faces are barely tested. No measured case had a halogen, a precursor or a large ligand, or was on Mo or a compound."], "members": [{"member": "Cu(111)", "note": "vtms* is taken as it lands from the gas, with no full bond from its Si to the slab. A form with one may be much lower, and may be the one in which it lands on another face.", "rev-vdW-DF2": 0.44, "r²SCAN+rVV10": 0.26, "optB88-vdW": 0.54, "RPBE": 0.67}, {"member": "η₂-CuAl(001)", "note": "vtms* is taken as it lands from the gas, with no full bond from its Si to the slab. A form with one may be much lower, and may be the one in which it lands on another face.", "rev-vdW-DF2": 0.68, "r²SCAN+rVV10": 0.9, "optB88-vdW": 0.61, "RPBE": 0.73}, {"member": "θ-CuAl₂(001)", "note": "vtms* is taken as it lands from the gas, with no full bond from its Si to the slab. A form with one may be much lower, and may be the one in which it lands on another face.", "rev-vdW-DF2": -0.05, "r²SCAN+rVV10": 0.11, "optB88-vdW": -0.07, "RPBE": -0.09}, {"member": "θ-CuAl₂(101)", "note": "vtms* is taken as it lands from the gas, with no full bond from its Si to the slab. A form with one may be much lower, and may be the one in which it lands on another face.", "rev-vdW-DF2": 0.06, "r²SCAN+rVV10": -0.11, "optB88-vdW": 0.13, "RPBE": 0.03}], "agreement": {"margin": 0.05, "all methods but RPBE": {"on_each_member's_sign": {"agree": 2, "disagree": 2}, "on_each_pair's_order": {"agree": 5, "disagree": 1}}, "all methods": {"on_each_member's_sign": {"agree": 2, "disagree": 2}, "on_each_pair's_order": {"agree": 5, "disagree": 1}}, "r²SCAN+rVV10 against rev-vdW-DF2": {"on_each_member's_sign": {"agree": 2, "disagree": 1, "too_close_to_tell": 1}, "on_each_pair's_order": {"agree": 5, "disagree": 1}, "mean_difference": 0.0075, "mean_absolute_difference_as_percent_of_the_mean_size": 59.3, "mean_absolute_difference_in_changes_between_members_as_percent_of_their_mean_size": 59.5}, "optB88-vdW against rev-vdW-DF2": {"on_each_member's_sign": {"agree": 3, "disagree": 0, "too_close_to_tell": 1}, "on_each_pair's_order": {"agree": 6, "disagree": 0}, "mean_difference": 0.02, "mean_absolute_difference_as_percent_of_the_mean_size": 21.1, "mean_absolute_difference_in_changes_between_members_as_percent_of_their_mean_size": 23.3}, "RPBE against rev-vdW-DF2": {"on_each_member's_sign": {"agree": 2, "disagree": 0, "too_close_to_tell": 2}, "on_each_pair's_order": {"agree": 6, "disagree": 0}, "mean_difference": 0.0525, "mean_absolute_difference_as_percent_of_the_mean_size": 28.5, "mean_absolute_difference_in_changes_between_members_as_percent_of_their_mean_size": 34.6}}}, {"quantity": "the barrier, as the rise from the reactants to the highest of them, the top and the products, in eV", "methods_and_checks": ["Plane-wave PAW DFT. rev-vdW-DF2 made the structures and vibrations, from starts that learned potentials proposed, and r²SCAN+rVV10, optB88-vdW and RPBE are single points on those structures. optB88-vdW is close kin to rev-vdW-DF2, so their agreement shows little, and RPBE has no dispersion, so it binds large fragments too weakly. A star marks what is adsorbed. Each fragment is alone in its cell on a clean face, where a film that grows is crowded and rough. Energies are electronic, with no zero-point energy unless they say so. Against 15 barriers of small molecules on Ru, Rh, Ir and NiAl, derived from measurements (three are those of functionals that match molecular beams, one of them RPBE), the mean absolute error was 0.41 eV (46% of the mean size) in rev-vdW-DF2, 0.50 (55%) in r²SCAN+rVV10, 0.35 (39%) in optB88-vdW and 0.16 (18%) in RPBE. On average rev-vdW-DF2 put the 7 from the gas 0.56 eV (77%) too low, the 5 splittings on the surface 0.29 eV (31%) too low and the 3 recombinations 0.28 eV (22%) too high. In rev-vdW-DF2, 29 differences between them of over 0.2 eV (0.87 on average) were 58% off, and 86% had the right sign. So rev-vdW-DF2 missed our pass mark (0.2 eV and 25%, with differences under 50% off and 85% right in sign). RPBE met it. Trends between faces are barely tested. No measured case had a halogen, a precursor or a large ligand, or was on Mo or a silicide."], "members": [{"member": "Cu(111)", "note": "vtms* is taken as it lands from the gas, with no full bond from its Si to the slab. A form with one may be much lower, and may be the one in which it lands on another face.", "rev-vdW-DF2": 0.88, "r²SCAN+rVV10": 0.8, "optB88-vdW": 0.97, "RPBE": 1.17}, {"member": "η₂-CuAl(001)", "note": "vtms* is taken as it lands from the gas, with no full bond from its Si to the slab. A form with one may be much lower, and may be the one in which it lands on another face.", "rev-vdW-DF2": 1.68, "r²SCAN+rVV10": 1.77, "optB88-vdW": 1.71, "RPBE": 1.75}, {"member": "θ-CuAl₂(001)", "note": "vtms* is taken as it lands from the gas, with no full bond from its Si to the slab. A form with one may be much lower, and may be the one in which it lands on another face.", "rev-vdW-DF2": 1.16, "r²SCAN+rVV10": 1.3, "optB88-vdW": 1.2, "RPBE": 1.34}, {"member": "θ-CuAl₂(101)", "note": "vtms* is taken as it lands from the gas, with no full bond from its Si to the slab. A form with one may be much lower, and may be the one in which it lands on another face. The top moves an atom of the slab by 0.94 Å, so it doesn't simply lie on the face as that was cut.", "rev-vdW-DF2": 1.19, "r²SCAN+rVV10": 1.13, "optB88-vdW": 1.31, "RPBE": 1.38}], "agreement": {"margin": 0.05, "all methods but RPBE": {"on_each_member's_sign": {"agree": 4, "disagree": 0}, "on_each_pair's_order": {"agree": 5, "disagree": 1}}, "all methods": {"on_each_member's_sign": {"agree": 4, "disagree": 0}, "on_each_pair's_order": {"agree": 5, "disagree": 1}}, "r²SCAN+rVV10 against rev-vdW-DF2": {"on_each_member's_sign": {"agree": 4, "disagree": 0}, "on_each_pair's_order": {"agree": 5, "disagree": 0, "too_close_to_tell": 1}, "mean_difference": 0.0225, "mean_absolute_difference_as_percent_of_the_mean_size": 7.5, "mean_absolute_difference_in_changes_between_members_as_percent_of_their_mean_size": 33.3}, "optB88-vdW against rev-vdW-DF2": {"on_each_member's_sign": {"agree": 4, "disagree": 0}, "on_each_pair's_order": {"agree": 5, "disagree": 0, "too_close_to_tell": 1}, "mean_difference": 0.07, "mean_absolute_difference_as_percent_of_the_mean_size": 5.7, "mean_absolute_difference_in_changes_between_members_as_percent_of_their_mean_size": 13.2}, "RPBE against rev-vdW-DF2": {"on_each_member's_sign": {"agree": 4, "disagree": 0}, "on_each_pair's_order": {"agree": 5, "disagree": 0, "too_close_to_tell": 1}, "mean_difference": 0.183, "mean_absolute_difference_as_percent_of_the_mean_size": 14.9, "mean_absolute_difference_in_changes_between_members_as_percent_of_their_mean_size": 27.6}}}]}